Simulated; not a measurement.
{"formula": "TlFeCrF6", "space_group": "Cc", "property": "relaxed structure and formation energy", "method": {"name": "r²SCAN+U (U = 2.5 eV on Fe and 1 eV on Cr)", "program": "our DFT code", "known_error": "On oxides and halides with a U in our tests, it missed measured formation enthalpies by 0.03 eV per atom and volumes by 1% on average. Its competing phases and elements may have used any of our builds. Put on one zero, their energies agreed within 0.13 meV per atom in nine of ten, but about one magnetic run in fifty ended in another state."}, "notes": ["A learned potential took the relaxation's first steps, and DFT finished it. No distortion of lower symmetry was looked for, except any that an order of spins or orbitals brings, so the crystal may be unstable against one.", "The values with spin–orbit coupling rest on a further run, with no atom moved and the spins started along c. All the others leave it out. In our tests on six compounds, our DFT code and VASP differed by 0.01 eV per atom on average in the coupling's effect on the formation energy.", "The hull is built from a list of measured and predicted phases of these elements, in the same method. Most of those were relaxed by a learned potential and then loosely by DFT, which in a few left the potential's cell as it was.", "The energies of the metals with a U, and of O₂, F₂ and Cl₂, each have a shift that is fitted to measured formation enthalpies.", "In our tests on fluorides of Cr and Co, the method favoured the metal's higher valence by about 0.2 eV per metal atom, which bears on the energy above the hull.", "A label such as F1 counts that element's sites, in the structure's order.", "The crystal's structure is within 0.1 Å of space group P-31c.", "The formation energy is relative to hcp Tl, Fe's fitted energy, Cr's fitted energy and F₂'s fitted energy.", "Our list of phases has no other structure of this formula, so none was compared.", "In our tests on five chlorides and bromides, the gap in r²SCAN with a U was up to 1.5 eV too narrow. We have tested no fluoride, whose gap may be several eV too narrow.", "r²SCAN+U can choose the wrong magnetic order, or give one to a crystal that really has none.", "With a U, an order of the d orbitals can distort a crystal far more than it really does."], "caution": "Some of these results are doubtful; see the notes after them.", "values": {"formation_energy_eV_per_atom": -2.634, "energy_above_hull_meV_per_atom": 30, "band_gap_eV": 2.51, "gap_is_direct": false, "least_direct_gap_eV": 3.29, "density_g_per_cm3": 4.72, "volume_Å3_per_atom": 16.66, "magnetic_order": "ferromagnetic", "kind_of_order_is_decided_in_this_method": false, "net_moment_μB_per_formula_unit": 7.0, "formation_energy_with_spin_orbit_eV_per_atom": -2.61, "band_gap_with_spin_orbit_eV": 2.47, "dimensions_of_bonding": 3, "is_polar": false, "nearest_neighbours_Å": {"Cr–F": 1.91, "Fe–F": 2.05, "Tl–F": 2.77}, "neighbours": {"Tl": "6 F at 2.77 to 2.81 Å [TlF₆ octahedron, angles 77 to 104°]", "Fe": "6 F at 2.05 to 2.12 Å [FeF₆ octahedron, angles 75 to 98°]", "Cr": "6 F (2 at 1.91, 2 at 1.92 and 2 at 1.93 Å) [CrF₆ octahedron, angles 81 to 94°]", "F1, F2, F3, F4, F5 and F6": "1 Cr at 1.91 to 1.93 Å, 1 Fe at 2.05 to 2.12 Å (Cr–F–Fe 101 to 103°) and 1 Tl at 2.77 to 2.81 Å"}, "shortest_distances_of_other_pairs_Å": {"Fe–Cr": 3.1}, "lowest_mixture_of_other_formulas": [{"formula": "TlCrF4", "space_group": "C2/c", "share_of_atoms": 0.667, "formation_energy_eV_per_atom": -2.726, "structure_is_by_analogy": true}, {"formula": "FeF2", "space_group": "P4_2/mnm", "share_of_atoms": 0.333, "formation_energy_eV_per_atom": -2.537, "structure_is_from": "the Materials Project"}], "energy_above_that_mixture_meV_per_atom": 30}, "structure": {"cell": {"a": 5.401, "b": 9.276, "c": 11.969, "beta": 90.18}, "sites": [["Tl", "4a", 0, 0.0001, 0], ["Fe", "4a", 0.0011, 0.3322, 0.25], ["Cr", "4a", 0.0016, 0.3331, 0.7498], ["F", "4a", 0.1282, 0.486, 0.8405], ["F", "4a", 0.1695, 0.1898, 0.8373], ["F", "4a", 0.2046, 0.1831, 0.3379], ["F", "4a", 0.2924, 0.3207, 0.6595], ["F", "4a", 0.3301, 0.3067, 0.1602], ["F", "4a", 0.3719, 0.0087, 0.1633]], "relaxed_in": "r²SCAN+U (U = 2.5 eV on Fe and 1 eV on Cr)", "before_relaxation": {"source": "a calculated one from the Alexandria database", "space_group": "P-31c", "cell": {"a": 5.494, "c": 11.992}, "sites": [["Tl", "2b", 0, 0, 0], ["Fe", "2c", "1/3", "2/3", 0.25], ["Cr", "2d", "2/3", "1/3", 0.25], ["F", "12i", 0.0212, 0.386, 0.6603]]}}, "notes_on_the_results": {"notes": ["The crystal's relaxation began in space group P-31c with 18 atoms in the primitive cell, and didn't keep that symmetry.", "Through its 6 F, Tl shares corners with 6 Fe and 6 Cr. Through its 6 F, Fe shares edges with 3 Cr, and corners with 6 Tl. Through its 6 F, Cr shares edges with 3 Fe, and corners with 6 Tl.", "The magnetic order is undecided, since the lowest states are too close to rank with confidence.", "Occupations of the d shells' natural orbitals, out of 1 for each spin, with U = 1 eV on Cr and 2.5 eV on Fe: Fe, majority 1.00 × 4, 0.99 and minority 0.99, 0.08, 0.07, 0.03 × 2; Cr, majority 0.98 × 2, 0.97, 0.25, 0.24 and minority 0.20 × 2, 0.09 × 2, 0.08.", "The electrons with a U may settle in several states, and this is the lowest that a search found in this cell. The orbitals with a U have less symmetry than the starting structure, and the atoms were free to follow.", "The band gap runs from the top of the valence bands at the zone-boundary point k = (0.5, 0.5, 0) in the minority spin to the bottom of the conduction bands at a point near k = (0.25, 0.83, 0.33) in the other. The least direct gap within one spin lies at the zone-boundary point k = (0.5, 0.5, 0). Here k is in the reciprocal axes of the conventional cell."]}, "run_times": {"relaxation_and_ground_state": ["The learned potential PET-OMat, first guess at the structure, which DFT may not use (18 atoms): 9 s on 4 vCPUs (Intel Xeon).", "Our DFT code, r²SCAN+U single point, 17 runs (18 atoms): from 17 s (48 k-points, spin-polarised) to 61 s (30 k-points, spin-polarised) on 4 vCPUs (Intel Xeon), summing to 10 min.", "Our DFT code, r²SCAN+U single point, 8 runs (spin-polarised, light settings): from 14 s (36 atoms, 12 k-points) to 32 s (72 atoms, 8 k-points) on 16 vCPUs, summing to 3.0 min.", "Our DFT code, r²SCAN+U search for the lowest filling of the orbitals, 3 runs (18 atoms, 12 k-points, spin-polarised, light settings): 53 s to 7.2 min each on 4 vCPUs (Intel Xeon), summing to 14 min.", "Our DFT code, r²SCAN+U relaxation, 7 runs (spin-polarised): from 24 s (18 atoms, 128 k-points, 2 steps) to 24 min (72 atoms, 32 k-points, 20 steps) on 16 vCPUs, summing to 29 min.", "Our DFT code, r²SCAN+U single point with band energies, 3 runs (18 atoms, spin-polarised): from 27 s (24 k-points, bands at 19 k-points) to 41 s (128 k-points, bands at 80 k-points) on 16 vCPUs, summing to 1.7 min.", "Our DFT code, r²SCAN+U+SOC single point with band energies (18 atoms, 24 k-points, bands at 19 k-points): 32 s on 16 vCPUs (Intel Xeon).", "Together these used 11 vCPU-hours."]}}